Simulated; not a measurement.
{"formula": "Cd4ZnSe5", "space_group": "R3m", "property": "surface energy and band edges", "of": {"face": "(1 1 -2 3)", "terminations": ["Se, with Zn at 0.08 Å beneath it as cut", "Cd, with Se at 0.12 Å, Cd at 0.43 Å, Se at 0.55 Å, Cd at 0.86 Å, Se at 0.98 Å and Cd at 1.30 Å beneath it as cut"]}, "method": {"name": "r²SCAN+rVV10 on a slab", "program": "dft"}, "notes": ["The cut breaks 7.0 Cd–Se (2.62 to 2.64 Å) and 1.5 Zn–Se (2.54 Å) bonds per nm², for the two new faces together.", "The slab's two sides differ, so its energy and stress are their means, and any pair of numbers is in the order of the terminations.", "The slab is bare and stoichiometric. A learned potential (PET-OMat) chose its cut."], "caution": "Some of these results are doubtful; see the notes after them.", "values": {"mean_surface_energy_J_per_m2": null, "ionisation_energy_eV": null, "electron_affinity_eV": null}, "structure": {"cell": {"a": 4.24, "c": 52.336}, "sites": [["Cd", "3a", 0, 0, 0], ["Cd", "3a", 0, 0, 0.1965], ["Cd", "3a", 0, 0, 0.4018], ["Cd", "3a", 0, 0, 0.5983], ["Zn", "3a", 0, 0, 0.7986], ["Se", "3a", 0, 0, 0.0503], ["Se", "3a", 0, 0, 0.2468], ["Se", "3a", 0, 0, 0.4523], ["Se", "3a", 0, 0, 0.6485], ["Se", "3a", 0, 0, 0.8452]], "relaxed_in": "r²SCAN+rVV10", "starting_structure": "a calculated one from the Alexandria database", "slab": {"atoms": 80, "thickness_A": 16.8, "surface_cell": {"a": 7.34, "b": 17.62, "gamma": 94.0}}}, "ground_state": {"method": "r²SCAN+rVV10", "program": "dft", "energy_above_hull_meV_per_atom": 18, "magnetic_order": "none"}, "notes_on_the_results": {"notes": ["As cut, the slab has an electric field inside, from a polar cut or from charge that passes between its sides, and it wasn't relaxed. Another termination of this face needn't have one. Such a field tilts a slab's levels, and makes its energy depend on its thickness. So its figures are unreliable, and none is given as a value.", "The remaining notes are on the crystal's structure and ground state.", "At its size, the gap in r²SCAN+rVV10 is typically 20 to 40% too narrow, by our tests, and can be under half the real one."], "on_the_method": {"known_error": "None applies, since it gives no value."}}, "run_times": {"this_property": ["The learned potential PET-OMat, first guess at the structure, which DFT may not use (10 atoms): 14 s on 4 vCPUs (AMD EPYC).", "The learned potential PET-OMat, screening and relaxations of candidate slabs, 4 runs (at most 128 atoms): from 41 s (1 face) to 3.5 min (14 faces) on 16 vCPUs, summing to 7.5 min.", "r²SCAN+rVV10 relaxation in a fixed cell, 4 runs (cell with vacuum): from 35 s (50 atoms, 3 k-points, 4 steps) to 2.5 min (80 atoms, 4 k-points, 5 steps) on 16 vCPUs (AMD EPYC), summing to 5.4 min.", "r²SCAN+rVV10 single point, 6 runs: from 20 s (10 atoms, 72 k-points) to 5.5 min (50 atoms, 5 k-points, cell with vacuum) on 4 vCPUs, summing to 9.7 min.", "r²SCAN+rVV10 single point, 15 runs: from 14 s (50 atoms, 2 k-points, cell with vacuum) to 10 min (80 atoms, 32 k-points, cell with vacuum) on 16 vCPUs (AMD EPYC), summing to 45 min.", "r²SCAN+rVV10 single point with band energies, 2 runs (80 atoms, cell with vacuum): 5.2 min (5 k-points, bands at 15 k-points) and 6.5 min (6 k-points, bands at 17 k-points) on 16 vCPUs (AMD EPYC).", "r²SCAN+rVV10 single point with band energies, 2 runs (10 atoms, bands at 1 k-point): 6 s (25 k-points) and 9 s (64 k-points) on 4 vCPUs (AMD EPYC).", "HSE06 single point (10 atoms, 64 k-points): 36 s on 16 vCPUs (AMD EPYC).", "HSE06 single point, 2 runs (50 atoms, cell with vacuum): 39 min (2 k-points) and 66 min (3 k-points) on 16 vCPUs (AMD EPYC).", "Together these used 47 vCPU-hours.", "These runs were for 6 cuts of its faces together."]}}